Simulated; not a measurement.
{"step": "ZrCp2Cl2* → ZrCp2Cl* + Cl*", "abbreviations": {"Cp": "cyclopentadienyl, C5H5"}, "face": "ZrSi₂(021)", "about": "Part of a network of reactions for the thermal atomic layer deposition of ZrSi2 on itself. The slab was cut from the crystal at rev-vdW-DF2's lattice (a = 3.698, b = 14.789, c = 3.674 Å), and is 8.9 Å thick, with its lowest 56% of atoms held and Si outermost. In rev-vdW-DF2 it had the lowest surface energy, by only 2.8%, of 36 endings of 9 low-index faces that aren't polar, each in its smallest cell, at chemical potentials midway between those of the film's equilibria with its two neighbouring solids. In rev-vdW-DF2's tests of this slab with Cl, CO and an adatom, a finer k-mesh than the energies' moved an energy of adsorption by up to 0.02 eV (1.3%), a wider cell (where the site was the same) by 0.03 eV (2.3%), and more held layers by 0.10 eV (7.1%), where the percentages are of those energies' mean size. By rev-vdW-DF2's static energies this ending would take up more Si even at the film's Si-poor limit, so a lone fragment here binds to a face that would probably be partly covered.", "method": "Plane-wave PAW DFT in our DFT code. rev-vdW-DF2 made the structures and vibrations, from starts that learned potentials proposed, and r²SCAN+rVV10, optB88-vdW and RPBE are single points on those structures. optB88-vdW is close kin to rev-vdW-DF2, so their agreement shows little, and RPBE has no dispersion, so it binds large fragments too weakly. A star marks what is adsorbed. Each fragment is alone in its cell on a clean face, where a film that grows is crowded and rough. Energies are electronic, with no zero-point energy unless they say so. The slab is Zr30Si60, with its lowest 50 atoms held, in a cell of 1.53 nm² by 30 Å, with a dipole correction. Its k-mesh is 2×2 shifted for structures and 2×2 shifted for energies, which are extrapolated from a Gaussian smearing of 0.2 eV. Each energy had a search for lower electronic states. rev-vdW-DF2's also tested for a magnet, and the other methods have spin only where it found one. Wavenumbers are with the slab held still, so by the reduced mass the stretch of a bond to one of its atoms is too low, by up to about half where that atom is much the lighter. Reactants and products are each at their lowest found, and apart, from runs that aren't among those timed here. For a metal complex that any cycle doses, a whole silane, H2, O2, O3 and N2O, that is only among the forms in which it lands from the gas. Free molecules and solids were relaxed in rev-vdW-DF2 too, in cells and meshes of their own, and each method has one cutoff for them and the slab. Atoms count as bonded within 1.22 times the sum of their covalent radii plus 0.1 Å, and hollows of different stacking aren't told apart.", "search": "The learned potential PET-MAD began 18 scans and 40 guesses with the bonds half made, and refined the lowest, which it also tried at 24 other places. Another learned potential climbed from 32 copies of the lowest tops. DFT tried 3 of the lowest paths, and a lower one may exist. Moves between sites and conformers are taken to be faster than the step. One calculator jumped between all these structures, which is the likely cause of any warning on its trajectory's energy.", "known_errors": ["Against 15 barriers of small molecules on Ru, Rh, Ir and NiAl, derived from measurements (three are those of functionals that match molecular beams, one of them RPBE), the mean absolute error was 0.41 eV (46% of the mean size) in rev-vdW-DF2, 0.50 (55%) in r²SCAN+rVV10, 0.35 (39%) in optB88-vdW and 0.16 (18%) in RPBE. On average rev-vdW-DF2 put the 7 from the gas 0.56 eV (77%) too low, the 5 splittings on the surface 0.29 eV (31%) too low and the 3 recombinations 0.28 eV (22%) too high. In rev-vdW-DF2, 29 differences between them of over 0.2 eV (0.87 on average) were 58% off, and 86% had the right sign. So rev-vdW-DF2 missed our pass mark (0.2 eV and 25%, with differences under 50% off and 85% right in sign). RPBE met it. Trends between faces are barely tested. No measured case had a halogen, a precursor or a large ligand, or was on Mo or a silicide.", "In all 26 whole reactions that were checked against tabulated enthalpies (of metal halides, carbonyls and RuO₄), all four methods put the way from the gaseous precursor to the film too far uphill, by a mean 1.6 to 1.9 eV a molecule (47% to 57% of the mean size). Their spread doesn't show this error, and how it's shared among the steps is unknown.", "A random 162 steps were searched again on PET-MAD alone, about three times as hard and from another seed. In rev-vdW-DF2 its top was over 0.1 eV lower (about 14% of a typical barrier) in 24, and that much higher in 11. Only 10 of the lower ones were converged saddles that lead to the products, and those were at most 0.5 eV lower.", "As a test of the program alone, VASP made r²SCAN+rVV10 single points on the same structures for 1099 steps of smaller fragments without spin. Its barriers differed from our DFT code's by a mean 0.004 eV (0.6% of their mean size), and by at most 0.03."], "outcome": "The top is a saddle that was converged on DFT's forces, with a negative curvature along its mode. DFT relaxations from its two sides gave the structures before and after it. Those could stop at 0.05 eV/Å, so either may be a shelf and no true minimum. It's the highest point of a path of several stages, not all of which DFT followed.", "top_above_the_reactants_eV": {"rev-vdW-DF2": 0.3, "r²SCAN+rVV10": 0.34, "optB88-vdW": 0.33, "RPBE": 0.45, "range": "0.15 eV, 42% of their mean size (0.04 eV without RPBE)"}, "top_above_the_free_molecule_eV": {"rev-vdW-DF2": -0.79, "r²SCAN+rVV10": -0.76, "optB88-vdW": -0.88, "RPBE": 1.21, "range": "2.09 eV, 230% of their mean size (0.12 eV without RPBE)", "signs": "differ, but only by RPBE's"}, "reaction_energy_eV": {"rev-vdW-DF2": -0.37, "r²SCAN+rVV10": -0.43, "optB88-vdW": -0.28, "RPBE": -0.51, "range": "0.23 eV, 58% of their mean size (0.15 eV without RPBE)", "signs": "agree"}, "rates": {"about": "By transition-state theory, at kT/h over the highest in free energy of the top and the two sides, with no tunnelling, diffusion or count of equivalent paths. Where two fragments meet, a constant is per site, and is to be multiplied by both coverages. The adsorbate's atoms vibrate harmonically on a rigid slab, with imaginary modes and those under 50 cm⁻¹ raised to that, which understates the entropy of what is loosely bound.", "°C": [200, 300, 400], "forward": {"rev-vdW-DF2_zero_point_change_to_the_top_eV": -0.02, "rev-vdW-DF2_prefactor_over_the_top_at_300_°C_per_s": "3.2e+12", "log10_rate_constant_per_s": {"rev-vdW-DF2": [9.5, 10.0, 10.4], "r²SCAN+rVV10": [9.1, 9.7, 10.2], "optB88-vdW": [9.2, 9.8, 10.2], "RPBE": [7.9, 8.7, 9.3], "range": [1.6, 1.3, 1.1], "range_without_RPBE": [0.4, 0.3, 0.2]}}, "backward": {"rev-vdW-DF2_zero_point_change_to_the_top_eV": -0.01, "rev-vdW-DF2_prefactor_over_the_top_at_300_°C_per_s": "4.0e+12", "log10_rate_constant_per_s": {"rev-vdW-DF2": [5.5, 6.8, 7.6], "r²SCAN+rVV10": [4.5, 5.9, 6.9], "optB88-vdW": [6.2, 7.3, 8.1], "RPBE": [2.4, 4.2, 5.5], "range": [3.8, 3.1, 2.6], "range_without_RPBE": [1.7, 1.4, 1.2]}}, "from_the_gas": {"about": "Of an ideal gas that is trapped at every collision, and then either leaves or takes this step, on 15 sites a nm².", "collisions_per_site_and_s_at_10_Pa": [4700.0, 4300.0, 4000.0], "log10_chance_per_collision": {"rev-vdW-DF2": [0.0, 0.0, -0.2], "r²SCAN+rVV10": [0.0, -0.1, -0.3], "optB88-vdW": [0.0, 0.0, -0.1], "RPBE": [-18.9, -16.5, -14.8], "range": [18.9, 16.5, 14.7], "range_without_RPBE": [0.0, 0.1, 0.2]}}}, "in_rev-vdW-DF2": {"apart": {"ZrCp2Cl2*": "Zr to 1 Si; Cl to 1 Zr (×2)", "ZrCp2Cl*": "Zr to 1 Si; Cl to 1 Zr", "Cl*": "Cl to 1 Si and 1 Zr"}, "along_the_path": {"before": {"eV_against_the_top_on_the_structures_mesh": -0.26, "parting_Zr1–Cl22_Å": 2.58, "bonded": "Zr to 1 Si; Cl to 1 Zr (×2)"}, "top": {"eV_against_the_top_on_the_structures_mesh": 0.0, "parting_Zr1–Cl22_Å": 3.29, "bonded": "Zr to 1 Si; Cl to 1 Si and 2 Zr; Cl to 1 Zr"}, "after": {"eV_against_the_top_on_the_structures_mesh": -0.18, "parting_Zr1–Cl22_Å": 4.17, "bonded": "Zr to 1 Si; Cl to 1 Si and 2 Zr"}}, "at_the_top": {"bonds_to_the_slab_Å": {"Zr1–Si(s)": [2.88], "Cl22–Si(s)": [2.65], "Cl22–Zr(s)": [2.77, 2.8], "Cl23–Zr(s)": [2.94]}, "own_bonds_Å": {"Zr1–C2": 2.51, "Zr1–C4": 2.54, "C2–C4": 1.42, "Zr1–C6": 2.54, "C4–C6": 1.41, "Zr1–C8": 2.54, "C6–C8": 1.42, "Zr1–C10": 2.54, "C2–C10": 1.42, "C8–C10": 1.41, "Zr1–C12": 2.56, "Zr1–C14": 2.55, "C12–C14": 1.41, "Zr1–C16": 2.5, "C14–C16": 1.42, "Zr1–C18": 2.51, "C16–C18": 1.43, "Zr1–C20": 2.54, "C12–C20": 1.42, "C18–C20": 1.41, "Zr1–Cl23": 2.56}, "bader_charge_e": -0.35, "bader_charges_e": {"Zr1": 1.9, "C2": -0.17, "C4": -0.13, "C6": -0.14, "C8": -0.15, "C10": -0.15, "C12": -0.16, "C14": -0.12, "C16": -0.16, "C18": -0.14, "C20": -0.15, "Cl22": -0.7, "Cl23": -0.67}, "work_function_eV": {"clean": 4.93, "with_it": 3.76}, "d_band_centre_of_the_bonded_atoms_when_clean_eV": 1.3, "largest_move_of_a_slab_atom_Å": 0.5, "wavenumbers_cm-1": "83i 46 51 57 65 76 83 91 105 138 152 162 173 176 227 251 263 277 298 315 331 589 590 597 597 781 799 801 802 813 821 828 831 833 834 894 895 902 905 993 1001 1004 1012 1038 1048 1054 1058 1126 1130 1237 1244 1356 1362 1364 1365 1420 1421 1426 1436 3081 3087 3122 3128 3133 3137 3145 3147 3153 3157", "structure_Å": "Zr1 0.00 0.00 2.46; C2 1.53 1.36 3.91; H3 1.18 2.32 4.29; C4 1.41 0.10 4.57; H5 0.93 -0.07 5.53; C6 2.00 -0.88 3.75; H7 2.04 -1.95 3.95; C8 2.53 -0.23 2.60; H9 3.03 -0.73 1.76; C10 2.26 1.14 2.71; H11 2.56 1.91 2.01; C12 -2.55 0.10 2.32; H13 -3.12 0.06 1.39; C14 -2.24 -1.00 3.15; H15 -2.44 -2.05 2.92; C16 -1.60 -0.51 4.31; H17 -1.25 -1.11 5.15; C18 -1.55 0.91 4.21; H19 -1.14 1.60 4.95; C20 -2.12 1.29 2.97; H21 -2.24 2.30 2.58; Cl22 0.19 2.97 1.05; Cl23 0.22 -2.44 1.71; Si(s) -0.20 -0.06 -0.42; Zr(s) -1.10 4.31 -1.03; Zr(s) 1.64 1.91 -1.05; Si(s) 1.81 4.84 0.10; Zr(s) -0.14 -2.87 -1.18"}}, "notes": ["Whatever has over nine atoms other than H is in a wider cell than the rest. Each energy is taken against its own cell's clean slab.", "In RPBE the reactant lies above the free molecule at this structure, so that method's rates here mean little."], "run_times": ["a search for a fragment's poses with the learned potential PET-MAD (113 atoms): 1,289 s on 16 vCPUs (Intel Xeon).", "a search for a step's saddles with the learned potential PET-MAD (113 atoms): 1,551 s on 16 vCPUs (Intel Xeon).", "rev-vdW-DF2 search for a saddle and its ends in our DFT code, with the learned potential PET-MAD choosing the steps, 2 runs (113 atoms): 684 to 1,610 s each on 16 vCPUs (AMD EPYC, Intel Xeon).", "rev-vdW-DF2 relaxation of a slab in our DFT code (90 atoms): 52 s on 16 vCPUs (AMD EPYC).", "rev-vdW-DF2 single point on a slab in our DFT code, with a search for lower electronic states, 3 runs (90 to 113 atoms): 37 to 340 s each on 16 vCPUs (AMD EPYC, Intel Xeon).", "r²SCAN+rVV10 single point on a slab in our DFT code, with a search for lower electronic states, 2 runs (90 to 113 atoms): 144 to 193 s each on 16 vCPUs (AMD EPYC, Intel Xeon).", "optB88-vdW single point on a slab in our DFT code, with a search for lower electronic states, 2 runs (90 to 113 atoms): 37 to 52 s each on 16 vCPUs (AMD EPYC).", "RPBE single point on a slab in our DFT code, with a search for lower electronic states, 2 runs (90 to 113 atoms): 56 to 139 s each on 16 vCPUs (Intel Xeon).", "searches for saddles and their ends with a learned potential, and not DFT (113 atoms): 25 s on one shared H100.", "rev-vdW-DF2 force constants of an adsorbate by finite differences in our DFT code, 4 runs (113 atoms): 858 to 2,375 s each on 16 vCPUs (AMD EPYC, Intel Xeon)."]}